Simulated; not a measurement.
{"formula": "CaAl2SiO6", "space_group": "Cc", "property": "point defect", "of": {"defect": "Al on Ca's site"}, "method": {"name": "HSE06 supercell at one k-point, with the atoms held where r²SCAN left them after a search in PBEsol, and corrected for its size", "program": "VASP 6.6.1, with our DFT code for the band gap and the permittivities, and pydefect 0.10.1 for the correction"}, "notes": ["Charges from +1 to −1 were calculated, in a supercell of 80 atoms whose images lie 9.6 Å apart. There, at one mean-value k-point, away from Γ, VASP relaxed twelve defect structures with PBEsol, and then, with r²SCAN, the best at each charge that the defect held. A relaxation stops, often at its first step in the second functional, once it is predicted to gain under 4 meV more in the first or 8 meV in the second, and that gain is counted. One that runs out of steps may have up to 50 meV left. The size correction (after Kumagai and Oba) uses a static permittivity of 8.5 to 9.5 by axis.", "Only the nearest neighbours are listed, so longer bonds may be left out.", "The remaining notes are on the crystal's structure and ground state.", "The gap in r²SCAN is typically 20 to 30% too narrow, by our tests."], "caution": "Some of these results are doubtful; see the notes after them.", "values": {"host_band_gap_eV": 6.64, "stable_charges": [1, 0, -1], "transition_levels": [{"charges": "+1/0", "above_valence_band_eV": 4.93, "below_conduction_band_eV": 1.71}, {"charges": "0/-1", "above_valence_band_eV": 5.59, "below_conduction_band_eV": 1.06}]}, "structure": {"cell": {"a": 9.631, "b": 8.631, "c": 5.268, "beta": 105.91}, "sites": [["Ca", "4a", 0, 0.1866, 0], ["Al", "4a", 0.0081, 0.4107, 0.5208], ["Al", "4a", 0.2972, 0.402, 0.9695], ["Si", "4a", 0.2223, 0.0963, 0.5418], ["O", "4a", 0.1065, 0.4266, 0.8833], ["O", "4a", 0.1402, 0.2576, 0.4626], ["O", "4a", 0.1626, 0.0111, 0.7714], ["O", "4a", 0.3737, 0.4742, 0.7329], ["O", "4a", 0.3719, 0.2226, 0.0802], ["O", "4a", 0.3973, 0.0898, 0.634]], "relaxed_in": "r²SCAN", "starting_structure": "a calculated one from the Materials Project"}, "ground_state": {"method": "r²SCAN", "program": "our DFT code", "energy_above_hull_meV_per_atom": 56, "magnetic_order": "none"}, "notes_on_the_results": {"notes": ["VASP then ran HSE06 on three of the defect's structures and on the perfect cell, with the atoms held. Those are the states that were stable in r²SCAN or might become so, and the hybrid hasn't tested any other charge. The valence-band top is the perfect cell's highest level, moved by r²SCAN's step from its k-point to the true top, and the gap of 6.6 eV is HSE06's by our DFT code.", "As the Fermi level rises through the gap, the defect's charge goes from +1 to 0, then −1. (+1/0) lies 4.93 eV above the valence-band top and 1.71 eV below the conduction-band bottom. (0/−1) lies 5.59 eV above the valence-band top and 1.06 eV below the conduction-band bottom.", "Counting from the valence-band top, the study from r²SCAN's energies, in the same gap, has (+1/0) at 4.97 eV; (0/−1) at 5.80 eV.", "At a charge of +1, it has 5 O at 1.83 to 2.12 Å, where Ca had 8 O at 2.35 to 2.69 Å (of which 3 O are now 2.88 to 3.27 Å away), and lies 0.5 Å off the site. At a charge of 0, with one unpaired electron and 59% of the atoms' spin on one Al, it has 3 O at 1.84 to 1.93 Å, where Ca had 8 O at 2.35 to 2.69 Å (of which 5 O are now 2.76 to 3.12 Å away), and lies 0.6 Å off the site. At a charge of −1, it has 3 O at 1.94 to 2.07 Å, where Ca had 8 O at 2.35 to 2.69 Å (of which 5 O are now 2.96 to 3.09 Å away), and lies 0.5 Å off the site.", "HSE06 often makes so wide a gap too narrow, by a few tenths of an eV or, in the widest, by over 2 eV, so levels may lie further from one edge or both than is given, and one just inside the true gap may be missed.", "The remaining notes are on the crystal's structure and ground state.", "Another structure of this formula, one from the Materials Project in space group C2, lies 36 meV per atom below the crystal."], "on_the_method": {"known_error": "This sort of defect wasn't checked systematically, but donors' levels deeper than 0.1 eV were 0.3 eV from measured ones on average, and anion vacancies' 0.5 eV."}}, "run_times": {"this_property": ["Our DFT code, r²SCAN single point (20 atoms, 45 k-points): 17 s on 4 vCPUs (Intel Xeon).", "Our DFT code, HSE06 single point with band energies (20 atoms, 30 k-points, bands at 1 k-point): 30 s on 16 vCPUs (AMD EPYC).", "Our DFT code, r²SCAN single point with band energies (20 atoms, 90 k-points, bands at 4 k-points): 17 s on 4 vCPUs (Intel Xeon).", "Our DFT code, r²SCAN DFPT Γ-point phonons, permittivity and Born charges with their ground state (20 atoms, 45 k-points, further k-points of its own for the field's response): 30 s on 16 vCPUs (AMD EPYC).", "pydefect, finite-size charge corrections, 12 runs: 2 s each on 4 vCPUs, summing to 24 s.", "Its runs, timed or not, include those on the perfect crystal, and the semilocal search for the defect's structures."]}}